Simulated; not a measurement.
{"formula": "K4BaF6", "space_group": "R-3c", "property": "electric field gradients and quadrupole couplings", "method": {"name": "r²SCAN", "program": "dft", "known_error": "In our tests on 74 crystals, 83 quadrupole couplings of various elements lay typically 10% from the measured ones, and within 25% four times in five, though small ones can be far off."}, "notes": ["The gradients are for atoms at rest. Vzz is the tensor's principal value of largest size. A coupling is the size of eQVzz/h, for the isotope's tabulated quadrupole moment Q (Stone, IAEA, INDC(NDS)-0833, 2021). A site's number counts its element's sites in the structure's order.", "The remaining notes are on the crystal's structure and ground state.", "The gap of a halide in r²SCAN is typically 25 to 35% too narrow, by our tests."], "values": {"sites": {"K1": {"Vzz_1e21_V_per_m2": -0.6, "asymmetry": 0.0, "Vzz_axis": "along c", "isotope": "39K", "quadrupole_coupling_size_MHz": 0.876, "highest_NQR_line_MHz": 0.438}, "K2": {"Vzz_1e21_V_per_m2": -1.6, "asymmetry": 0.46, "Vzz_axis": "at 46° to its shortest bond (to F)", "isotope": "39K", "quadrupole_coupling_size_MHz": 2.33, "highest_NQR_line_MHz": 1.2}, "Ba": {"Vzz_1e21_V_per_m2": -4.67, "asymmetry": 0.0, "isotope": "137Ba", "quadrupole_coupling_size_MHz": 26.7, "highest_NQR_line_MHz": 13.3}, "F": {"Vzz_1e21_V_per_m2": -1.69, "asymmetry": 0.32}}}, "structure": {"cell": {"a": 10.868, "c": 13.411}, "sites": [["K", "6a", 0, 0, 0.25], ["K", "18e", 0.3461, 0, 0.25], ["Ba", "6b", 0, 0, 0], ["F", "36f", 0.0354, 0.1982, 0.3853]], "relaxed_in": "r²SCAN", "starting_structure": "a guess, made by putting other elements into a known structure and scaling its cell"}, "ground_state": {"method": "r²SCAN", "program": "dft", "energy_above_hull_meV_per_atom": 136, "magnetic_order": "none"}, "run_times": {"this_property": ["r²SCAN single point with electric field gradients (22 atoms, 108 k-points): 25 s on 4 vCPUs (Intel Xeon)."]}}